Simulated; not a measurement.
{"formula": "CaYAgTe3", "space_group": "P2_1/m", "property": "spin–orbit splittings at the band edges", "method": {"name": "r²SCAN with spin–orbit coupling", "program": "dft", "known_error": "In our tests on 11 semiconductors with no atom heavier than tellurium, r²SCAN's split-off energies were typically 5% under the measured ones (in Carrier and Wei, arXiv:cond-mat/0403409), while its gaps are usually too narrow, and its spin splittings have had only one test against measurement (Sakano et al., arXiv:1205.3005)."}, "notes": ["The bands, and so the gap, were made self-consistent with spin–orbit coupling, with no atom moved.", "The crystal has an inversion, which with time reversal keeps every level twofold, so no band's spins are split.", "Coordinates of k are in the reciprocal axes of the conventional cell.", "The remaining notes are on the crystal's structure and ground state.", "r²SCAN+rVV10 puts Cu's and Ag's filled d levels too high, so such a compound's gap is typically 0.6 to 1.1 eV too narrow, and can close.", "With spin–orbit coupling a gap in r²SCAN+rVV10 is usually too narrow, so it needn't be nearer the real one than the gap without."], "caution": "Some of these results are doubtful; see the notes after them.", "values": {"r²SCAN_gap_without_the_coupling_eV": 0.83, "r²SCAN_gap_with_the_coupling_eV": 0.68, "valence_top_at": "Γ", "conduction_bottom_at": "zone-boundary point k = (0, 0, 0.5)", "valence_spin_splitting_meV": 0, "valence_spin_splitting_coefficient_α_eV_Å": 0, "conduction_spin_splitting_meV": 0, "conduction_spin_splitting_coefficient_α_eV_Å": 0}, "structure": {"cell": {"a": 8.441, "b": 4.288, "c": 10.131, "beta": 103.37}, "sites": [["Ag", "2e", 0.0823, 0.25, 0.0829], ["Ca", "2e", 0.2095, 0.25, 0.7746], ["Y", "2e", 0.6811, 0.25, 0.6708], ["Te", "2e", 0.0704, 0.25, 0.356], ["Te", "2e", 0.5839, 0.25, 0.3526], ["Te", "2e", 0.7216, 0.25, 0.9793]], "relaxed_in": "r²SCAN+rVV10", "starting_structure": "a calculated one from the Alexandria database"}, "ground_state": {"method": "r²SCAN+rVV10", "program": "dft", "energy_above_hull_meV_per_atom": 6, "magnetic_order": "none"}, "notes_on_the_results": {"notes": ["Without the coupling, the valence edge at Γ has three levels within 458 meV. With it, the second pair of levels there lies 230 meV lower than the first, and the third 646 meV lower. The closest fit to one threefold level has a split-off energy of 409 meV. That doesn't count as a value, since levels so far apart may be unrelated, and fit by chance.", "Without the coupling, the conduction edge isn't a threefold level that lies clear of the other bands, so it gets no split-off energy."]}, "run_times": {"this_property": ["r²SCAN single point, 2 runs (12 atoms): 12 s (30 k-points) and 26 s (120 k-points) on 4 vCPUs (AMD EPYC).", "r²SCAN single point with band energies (12 atoms, 60 k-points, bands at 120 k-points): 18 s on 16 vCPUs (AMD EPYC).", "r²SCAN single point with band energies, 2 runs (12 atoms, 60 k-points): 18 s (bands at 10 k-points) and 25 s (bands at 30 k-points) on 4 vCPUs (AMD EPYC).", "r²SCAN+SOC single point with band energies (12 atoms, 48 k-points, with a search for the band edges over many further k-points): 24 s on 16 vCPUs (AMD EPYC).", "Together these used 17 vCPU-minutes."]}}